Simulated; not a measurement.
{"formula": "TiSnO4", "space_group": "I4_1md", "property": "point defect", "of": {"defect": "Sb on Sn's site"}, "method": {"name": "HSE06 supercell at one k-point, with the atoms held where r²SCAN left them after a search in PBEsol, and corrected for its size", "program": "VASP 6.6.1, with our DFT code for the band gap and the permittivities, and pydefect 0.10.1 for the correction", "known_error": "Twenty donors' levels were 0.13 eV from measured ones on average, but the eight deeper than 0.1 eV were 0.3 off and the worst 1.2."}, "notes": ["Charges from +1 to −1 were calculated, in a supercell of 96 atoms whose images lie 11.2 Å apart. There, at one mean-value k-point, away from Γ, VASP relaxed eleven defect structures with PBEsol, and then, with r²SCAN, the best at each charge that the defect held. A relaxation stops, often at its first step in the second functional, once it is predicted to gain under 4 meV more in the first or 8 meV in the second, and that gain is counted. One that runs out of steps may have up to 50 meV left. The size correction (after Kumagai and Oba) uses a static permittivity of 26 to 137 by axis.", "VASP then ran HSE06 on three of the defect's structures and on the perfect cell, with the atoms held. Those are the states that were stable in r²SCAN or might become so, and the hybrid hasn't tested any other charge. The valence-band top is the perfect cell's highest level, moved by r²SCAN's step from its k-point to the true top, and the gap of 3.4 eV is HSE06's by our DFT code. These values leave out spin–orbit coupling, which hardly changes the ground state's gap.", "Only the nearest neighbours are listed, so longer bonds may be left out.", "In such a compound of Ti, HSE06's gap may be too wide as well as too narrow, and the levels' depths err with it.", "The remaining notes are on the crystal's structure and ground state.", "The gap in r²SCAN is typically 20 to 30% too narrow, by our tests."], "structure": {"cell": {"a": 6.618, "c": 6.177}, "sites": [["Ti", "4a", 0, 0, 0], ["Sn", "4a", 0, 0, 0.4978], ["O", "8b", 0, 0.1932, 0.7589], ["O", "8b", 0, 0.1965, 0.2363]], "relaxed_in": "r²SCAN", "starting_structure": "a calculated one from the Alexandria database"}, "values": {"host_band_gap_eV": 3.44, "stable_charges": [1, 0], "transition_levels": [{"charges": "+1/0", "above_valence_band_eV": 3.08, "below_conduction_band_eV": 0.35}]}, "ground_state": {"method": "r²SCAN", "program": "our DFT code", "energy_above_hull_meV_per_atom": 49, "magnetic_order": "none"}, "notes_on_the_results": {"notes": ["As the Fermi level rises through the gap, the defect's charge goes from +1 to 0. (+1/0) lies 3.08 eV above the valence-band top and 0.35 eV below the conduction-band bottom. No negative state was found to be stable in the gap (though the crossing (0/−1) lies only 0.22 eV inside the conduction band).", "Counting from the valence-band top, the study from r²SCAN's energies, in the same gap, has (+1/0) at 3.13 eV; (0/−1) unsettled at 3.42 eV. That study's energy at a charge of 0 isn't plain r²SCAN's, whose self-interaction tends to spread a carrier. The trapped electron's energy is taken from its orbital, as calculated in the same structure without that carrier.", "At a charge of +1, it has 6 O at 1.98 Å, where Sn had 6 O at 2.03 to 2.07 Å. At a charge of 0, with one unpaired electron and 86% of the atoms' spin on one Ti, it has 6 O at 1.97 to 2.00 Å, where Sn had 6 O at 2.03 to 2.07 Å.", "With self-interaction taken out, the study in r²SCAN traps an electron 0.31 eV from the conduction-band bottom, at a charge of 0. Methods can differ by half an eV or more on such a carrier, even on one structure.", "The remaining notes are on the crystal's structure and ground state.", "Another structure of this formula, one from the Materials Project in space group Cmmm, lies 24 meV per atom below the crystal."]}, "run_times": {"this_property": ["Our DFT code, r²SCAN single point (12 atoms, 4×4×4 k-mesh): 8 s on 4 vCPUs (AMD EPYC).", "Our DFT code, HSE06 single point (12 atoms, 4×4×4 k-mesh): 14 s on 16 vCPUs (AMD EPYC).", "Our DFT code, r²SCAN single point with band energies (12 atoms, 5×5×5 k-mesh, bands at 4 k-points): 9 s on 4 vCPUs (AMD EPYC).", "Our DFT code, r²SCAN DFPT Γ-point phonons, permittivity and Born charges with their ground state (12 atoms, 5×5×5 k-mesh, further k-points of its own for the field's response): 26 s on 16 vCPUs (AMD EPYC).", "Our DFT code, r²SCAN DFPT Γ-point phonons with their ground state (12 atoms, 8×8×8 k-mesh): 53 s on 16 vCPUs (AMD EPYC).", "pydefect, finite-size charge corrections, 21 runs: 2 to 3 s each on 4 vCPUs, summing to 47 s.", "Its runs, timed or not, include those on the perfect crystal, and the semilocal search for the defect's structures."]}}